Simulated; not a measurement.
{"formula": "Cu6FeO8", "space_group": "Fm-3m", "property": "orbital make-up of the electronic states", "method": {"name": "r²SCAN+U (U = 3 eV on Cu and 2.5 eV on Fe), with Löwdin's projections of the states", "program": "our DFT code", "known_error": "In our tests on eleven compounds of Cr to Ni, VASP's U, which acts on other orbitals than our DFT code's, gave the d states 1 to 9 points more of the valence edge, in one made the lowest empty state another band's, and moved the d states' centre up by up to 0.4 eV and the anion's p down by up to 0.6 in the five where those were compared, while another choice of orbitals often changes a share by 10 to 60% of itself."}, "notes": ["Our DFT code projects the states on free atoms' orbitals, made orthogonal by Löwdin's method, and our own script averages over energy, so counts and shares are approximate.", "A shell's centre is the mean energy of the middle 80% of its filled states, over all its element's atoms, and its marks are the means around their 10% and 90% points. Its count includes its share of the bonds, so a formally empty shell has one too.", "What a shell has below the lowest energy that is counted, as in the 2s bands of N, O and F, is left out, so its count can be short.", "Energies are from the Fermi level, and states are counted down to −12 eV. A shell may have gaps between its marks, so its centre is a mean and needn't be a level. Weight in a distant band can pull a mark far out, and the centre too.", "The U lowers the filled states of the shell that it acts on and raises the empty ones, so these figures depend on its size.", "Densities of states are of both spins, and are converged to about 5%, except beside narrow peaks and in dips. Those at the Fermi level are averaged over about 0.1 eV, so beside a steep edge they take in its tail.", "The rest of the states lies in shells that aren't named, such as most elements' outer s, or in no orbital, as between the atoms. Most metals' empty p shells aren't projected on, so their neighbours' counts and shares take in part of that weight.", "The remaining notes are on the crystal's structure and ground state.", "r²SCAN+U can choose the wrong magnetic order, or give one to a crystal that really has none."], "caution": "The crystal's structure or ground state is in some doubt; see the notes after the results.", "values": {"filled_shells": {"Cu 3d": {"electrons_per_atom": 9.2, "centre_eV": -4.27, "lower_mark_eV": -6.4, "upper_mark_eV": -2.5}, "Fe 3d": {"electrons_per_atom": 5.6, "centre_eV": -6.52, "lower_mark_eV": -7.7, "upper_mark_eV": -2.7}, "O 2p": {"electrons_per_atom": 5.1, "centre_eV": -3.95, "lower_mark_eV": -6.9, "upper_mark_eV": -1.3}}, "states_at_the_fermi_level_per_eV_per_atom": 0.01, "mean_states_per_eV_per_atom_in_ranges_from_the_fermi_level": {"−1.5 to 0 eV": 0.31, "−0.3 to 0 eV": 0.14, "0 to 0.3 eV": 0.022, "0 to 1.5 eV": 0.14}, "shares_at_the_fermi_level_percent": {"O 2p": 62, "Cu 3d": 31, "Fe 3d": 2, "the rest": 5}, "states_at_the_fermi_level_per_eV_per_atom_of_its_element": {"Cu 3d": 0.008, "Fe 3d": 0.003, "O 2p": 0.012}}, "structure": {"cell": {"a": 9.059}, "sites": [["Cu", "24d", 0, 0.25, 0.25], ["Fe", "4a", 0, 0, 0], ["O", "32f", 0.1388, 0.1388, 0.1388]], "relaxed_in": "r²SCAN+U (U = 3 eV on Cu and 2.5 eV on Fe)", "starting_structure": "a calculated one, made by putting other elements into a structure from the Materials Project or the Crystallography Open Database and relaxing it with the learned potential PET-OMat"}, "ground_state": {"method": "r²SCAN+U", "program": "our DFT code", "energy_above_hull_meV_per_atom": 80, "magnetic_order": "ferrimagnetic", "kind_of_order_is_decided_in_this_method": false}, "notes_on_the_results": {"notes": ["Within 1.5 eV of the Fermi level the density of states, per eV and atom and averaged over about 0.1 eV, is highest (0.45) at −0.45 eV. It stays above half of that from −0.83 to −0.23 eV. Within 1.5 eV of the Fermi level it is lowest (0.009) at +0.05 eV.", "The remaining notes are on the crystal's structure and ground state.", "The magnetic order is undecided, since the lowest states are too close to rank with confidence.", "In its magnetic order, a distortion strains the crystal by up to 1.2% and shifts atoms by up to 0.07 Å, which is averaged out in the structure that is given.", "The electrons with a U may settle in several states, and this is the lowest that a search found in this cell.", "The crystal comes out as a metal with its U, which suits insulators: a U favours moments, and an order of charges or orbitals that would open a gap can be missed."]}, "run_times": {"this_property": ["Our DFT code, r²SCAN+U single point with density of states (15 atoms, 7×7×7 k-mesh, 13×13×13 k-mesh for the density of states, spin-polarised): 1.7 min on 16 vCPUs (AMD EPYC)."]}}